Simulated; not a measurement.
{"formula": "KCoMn2Br8", "space_group": "P2/m", "property": "relaxed structure and formation energy", "method": {"name": "r²SCAN+U+rVV10 (U = 2.3 eV on Co and 1.7 eV on Mn)", "program": "dft", "known_error": "On oxides and halides with a U in our tests, it missed measured formation enthalpies by 0.03 eV per atom and volumes by 2% on average. Its competing phases and elements may have used any of our builds. Put on one zero, their energies agreed within 0.13 meV per atom in nine of ten, but about one magnetic run in fifty ended in another state."}, "notes": ["A learned potential took the relaxation's first steps, and DFT finished it. No distortion of lower symmetry was looked for, except any that an order of spins or orbitals brings, so the crystal may be unstable against one.", "The hull is built from a list of measured and predicted phases of these elements, in the same method. Most of those were relaxed by a learned potential and then loosely by DFT, which in a few left the potential's cell as it was.", "The energies of the metals with a U, and of O₂, F₂ and Cl₂, each have a shift that is fitted to measured formation enthalpies.", "The states at the Fermi level are averaged over about 0.1 eV.", "A label such as Br1 counts that element's sites, in the structure's order.", "The formation energy is relative to bcc K, Co's fitted energy, Mn's fitted energy and solid Br₂.", "Our list of phases has no other structure of this formula, so none was compared.", "r²SCAN+U+rVV10 can choose the wrong magnetic order, or give one to a crystal that really has none."], "caution": "Some of these results are doubtful; see the notes after them.", "structure": {"cell": {"a": 6.766, "b": 8.176, "c": 6.336, "beta": 108.09}, "sites": [["K", "1a", 0, 0, 0], ["Co", "1b", 0, 0.5, 0], ["Mn", "2j", 0.5, 0.2518, 0], ["Br", "2m", 0.3132, 0, 0.7335], ["Br", "2n", 0.2489, 0.5, 0.7558], ["Br", "4o", 0.2609, 0.2861, 0.2403]], "relaxed_in": "r²SCAN+U+rVV10 (U = 2.3 eV on Co and 1.7 eV on Mn)", "before_relaxation": {"source": "a calculated one from the Alexandria database", "space_group": "P2/m", "cell": {"a": 6.601, "b": 8.375, "c": 7.062, "beta": 107.55}, "sites": [["K", "1a", 0, 0, 0], ["Co", "1b", 0, 0.5, 0], ["Mn", "2j", 0.5, 0.2445, 0], ["Br", "2m", 0.3338, 0, 0.7517], ["Br", "2n", 0.2308, 0.5, 0.7891], ["Br", "4o", 0.2371, 0.303, 0.208]]}}, "values": {"formation_energy_eV_per_atom": -1.048, "energy_above_hull_meV_per_atom": 94, "band_gap_eV": 0.0, "states_at_fermi_level_per_eV_per_atom": 0.39, "unenhanced_sommerfeld_coefficient_mJ_per_K2_per_mol_of_atoms": 0.92, "density_g_per_cm3": 4.22, "volume_Å3_per_atom": 27.76, "magnetic_order": "ferrimagnetic", "kind_of_order_is_decided_in_this_method": false, "net_moment_μB_per_formula_unit": 6.0, "dimensions_of_bonding": 2, "is_polar": false, "nearest_neighbours_Å": {"Mn–Br": 2.56, "Co–Br": 2.61, "K–Br": 3.04}, "neighbours": {"K": "6 Br (4 at 3.04 and 2 at 3.09 Å) [KBr₆ octahedron, angles 79 to 101°]", "Co": "6 Br (4 at 2.61 and 2 at 2.62 Å) [CoBr₆ octahedron, angles 84 to 96°]", "Mn": "6 Br (2 at 2.56, 2 at 2.71 and 2 at 2.79 Å) [MnBr₆ octahedron, angles 81 to 101°]", "Br1": "2 Mn at 2.71 Å (99° apart) and 1 K at 3.09 Å", "Br2": "1 Co at 2.62 Å and 2 Mn at 2.79 Å", "Br3": "1 Mn at 2.56 Å, 1 Co at 2.61 Å (Mn–Br–Co 99°) and 1 K at 3.04 Å"}, "shortest_distances_of_other_pairs_Å": {"Co–Mn": 3.94, "K–Mn": 3.96}, "lowest_mixture_of_other_formulas": [{"formula": "MnBr2", "space_group": "P-3m1", "share_of_atoms": 0.375, "formation_energy_eV_per_atom": -1.259, "structure_is_from": "the Materials Project"}, {"formula": "CoBr2", "space_group": "P-3m1", "share_of_atoms": 0.25, "formation_energy_eV_per_atom": -0.679, "structure_is_from": "the Materials Project"}, {"formula": "KMnBr3", "space_group": "Pnma", "share_of_atoms": 0.208, "formation_energy_eV_per_atom": -1.572, "structure_is_from": "the Materials Project"}, {"formula": "KBr3", "space_group": "Pnma", "share_of_atoms": 0.167, "formation_energy_eV_per_atom": -1.036, "structure_is_by_analogy": true}], "energy_above_that_mixture_meV_per_atom": 94}, "notes_on_the_results": {"notes": ["Through its 6 Br, Co shares edges with 4 Mn. Through its 6 Br, Mn shares edges with 2 Co and 2 Mn. That count leaves out K.", "The strongest bonds, judged by their lengths, form layers, and the shortest contact between those is Br–Br at 3.73 Å.", "The magnetic order is undecided, since the lowest states are too close to rank with confidence.", "Occupations of the d shells' natural orbitals, out of 1 for each spin, with U = 2.3 eV on Co and 1.7 eV on Mn: Co, majority 1.00 × 5 and minority 0.99 × 2, 0.16, 0.15, 0.03; Mn, majority 1.00 × 3, 0.99, 0.90 and minority 0.14, 0.10, 0.04, 0.03, 0.02.", "The electrons with a U may settle in several states, and this is the lowest that a search found in this cell.", "Its Fermi level lies about 0.3 eV below a gap of about 2.2 eV, with 1 hole between them for every 12 atoms.", "The crystal comes out as a metal with its U, which suits insulators: a U favours moments, and an order of charges or orbitals that would open a gap can be missed."]}, "run_times": {"relaxation_and_ground_state": ["The learned potential PET-OMat, first guess at the structure, which DFT may not use (12 atoms): 8 s on 4 vCPUs (Intel Xeon).", "r²SCAN+U+rVV10 single point, 5 runs (12 atoms, spin-polarised): from 14 s (16 k-points, light settings) to 68 s (36 k-points) on 4 vCPUs (Intel Xeon), summing to 3.4 min.", "r²SCAN+U+rVV10 single point, 28 runs (spin-polarised, light settings): from 11 s (12 atoms, 90 k-points) to 76 s (24 atoms, 48 k-points) on 16 vCPUs, summing to 13 min.", "r²SCAN+U+rVV10 search for the lowest filling of the orbitals, 3 runs (12 atoms, 8 k-points, spin-polarised, light settings): 53 s to 3.7 min each on 4 vCPUs (Intel Xeon), summing to 8.0 min.", "r²SCAN+U+rVV10 relaxation, 8 runs (spin-polarised): from 34 s (12 atoms, 120 k-points, 4 steps) to 2.7 min (24 atoms, 144 k-points, 2 steps) on 16 vCPUs (Intel Xeon), summing to 11 min.", "r²SCAN+U+rVV10 single point with band energies, 2 runs (12 atoms, 288 k-points, spin-polarised): 40 s (bands at 25 k-points) and 54 s (bands at 232 k-points) on 16 vCPUs (Intel Xeon).", "Together these used 7.5 vCPU-hours."]}}